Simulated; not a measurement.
{"formula": "V5Ru3", "space_group": "Cmmm", "property": "relaxed structure and formation energy", "method": {"name": "r²SCAN", "program": "dft", "known_error": "On magnetic metals in our tests, it missed measured formation enthalpies by 0.08 eV per atom and volumes by 2% on average. Its competing phases and elements may have used one too. Put on one zero, their energies agreed within 0.13 meV per atom in nine of ten, but about one magnetic run in fifty ended in another state."}, "notes": ["A learned potential took the relaxation's first steps, and DFT finished it. No distortion of lower symmetry was looked for, except any that an order of spins or orbitals brings, so the crystal may be unstable against one.", "The hull is built from a list of measured and predicted phases of these elements, in the same method. Most of those were relaxed by a learned potential and then loosely by DFT, which in a few left the potential's cell as it was.", "In our tests the cohesive energies of 22 transition metals missed by 0.4 eV per atom on average, and a compound carries its elements' errors in proportion.", "The states at the Fermi level are averaged over about 0.1 eV.", "A label such as V1 counts that element's sites, in the structure's order.", "The formation energy is relative to bcc V and hcp Ru.", "Our list of phases has no other structure of this formula, so none was compared."], "caution": "Some of these results are doubtful; see the notes after them.", "structure": {"cell": {"a": 5.956, "b": 8.433, "c": 4.216}, "sites": [["V", "2a", 0, 0, 0], ["V", "4e", 0.25, 0.25, 0], ["V", "4h", 0.2441, 0, 0.5], ["Ru", "2b", 0.5, 0, 0], ["Ru", "4j", 0, 0.2518, 0.5]], "relaxed_in": "r²SCAN", "before_relaxation": {"source": "a calculated one from the Alexandria database", "space_group": "Cmmm", "cell": {"a": 5.993, "b": 8.475, "c": 4.254}, "sites": [["V", "2a", 0, 0, 0], ["V", "4e", 0.25, 0.25, 0], ["V", "4h", 0.2429, 0, 0.5], ["Ru", "2b", 0.5, 0, 0], ["Ru", "4j", 0, 0.2521, 0.5]]}}, "values": {"formation_energy_eV_per_atom": -0.367, "energy_above_hull_meV_per_atom": 0, "cohesive_energy_eV_per_atom": 5.65, "band_gap_eV": 0.0, "states_at_fermi_level_per_eV_per_atom": 0.64, "unenhanced_sommerfeld_coefficient_mJ_per_K2_per_mol_of_atoms": 1.52, "density_g_per_cm3": 8.75, "volume_Å3_per_atom": 13.23, "magnetic_order": "ferrimagnetic", "kind_of_order_is_decided_in_this_method": false, "net_moment_μB_per_formula_unit": 0.41, "dimensions_of_bonding": 3, "is_polar": false, "nearest_neighbours_Å": {"V–V": 2.56, "V–Ru": 2.57}, "neighbours": {"V1": "8 V (4 at 2.56 and 4 at 2.58 Å) and 6 Ru (2 at 2.98 and 4 at 2.99 Å)", "V2": "6 Ru at 2.58 Å and 8 V (2 at 2.58 and 6 at 2.98 Å)", "V3": "8 V (2 at 2.56 and 6 at 2.91 to 3.05 Å) and 6 Ru (2 at 2.57, 2 at 2.59 and 2 at 2.60 Å)", "Ru1": "10 V (4 at 2.58, 4 at 2.60 and 2 at 2.98 Å) and 4 Ru at 2.97 Å", "Ru2": "10 V (8 at 2.57 to 2.59 and 2 at 2.99 Å) and 4 Ru (2 at 2.97 and 2 at 2.98 Å)"}, "lowest_mixture_of_other_formulas": [{"formula": "V2Ru", "space_group": "I4/mmm", "share_of_atoms": 0.857, "formation_energy_eV_per_atom": -0.374, "structure_is_from": "OQMD"}, {"formula": "V3Ru5", "space_group": "Pbam", "share_of_atoms": 0.143, "formation_energy_eV_per_atom": -0.29, "structure_is_by_analogy": true}], "energy_above_that_mixture_meV_per_atom": -5}, "notes_on_the_results": {"notes": ["The relaxed crystal is itself among the listed phases, one from Alexandria.", "The magnetic order is undecided, since the lowest states are too close to rank with confidence. DFT often gives a metal weak moments that the real one lacks, so this one's may not be real."]}, "run_times": {"relaxation_and_ground_state": ["The learned potential PET-OMat, first guess at the structure, which DFT may not use (8 atoms): 9 s on 4 vCPUs (AMD EPYC).", "r²SCAN single point, 5 runs (8 atoms, spin-polarised): from 28 s (90 k-points) to 3.4 min (288 k-points, light settings) on 4 vCPUs (AMD EPYC), summing to 8.0 min.", "r²SCAN single point, 4 runs (16 atoms, 180 k-points, spin-polarised, light settings): 1.7 to 1.9 min each on 16 vCPUs (AMD EPYC), summing to 7.0 min.", "r²SCAN relaxation (8 atoms, 441 k-points, spin-polarised, 5 steps): 13 s on 16 vCPUs (AMD EPYC).", "r²SCAN single point, 8 runs (8 atoms): from 7 s (288 k-points, light settings) to 24 s (288 k-points, spin-polarised, light settings) on 4 vCPUs (AMD EPYC), summing to 2.0 min.", "r²SCAN single point, 9 runs (spin-polarised): from 12 s to 21 s (both of those: 16 atoms, 144 k-points, light settings) on 16 vCPUs (AMD EPYC), summing to 2.5 min.", "r²SCAN single point with band energies (8 atoms, 900 k-points, bands at 346 k-points, spin-polarised): 14 s on 16 vCPUs (AMD EPYC).", "Together these used 3.3 vCPU-hours."]}}